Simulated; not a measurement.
{"formula": "RbCl", "space_group": "Fm-3m", "property": "relaxed structure and ground state", "method": {"name": "HSEsol", "program": "dft", "in_general": "The crystal is relaxed with density functional theory in a plane-wave PAW code, using HSEsol, a hybrid of PBEsol with a quarter of exact exchange at short range, with spin. DFT starts from a learned potential's guess (PET-MAD or PET-OMat) where that lies near the starting structure, and from the starting structure too where the guess goes far. A few collinear magnetic orders are tried wherever a moment survives, and the relaxation keeps the starting symmetry unless such an order lowers it. All this is at 0 K, for perfectly ordered crystals, without zero-point energy, spin–orbit coupling, a Hubbard U or long-range dispersion forces. Here r²SCAN relaxes each crystal first and searches its magnetic orders. HSEsol then relaxes it again on a coarser k-mesh, and its energy is corrected to the usual mesh by the change that r²SCAN shows between the two. In HSE06, where we tested it, that leaves an error of about 2 meV per atom in an insulator, and up to 20 in a metal. Where both functionals give a crystal no moments and a gap of over 0.15 eV, and r²SCAN shows that the coarser mesh displaces its structure, that is corrected in the same way.", "caveats": ["HSEsol keeps HSE06's screening length, which HSE06's authors chose partly by its agreement with 13 solids' measured band gaps, and this crystal may have been among them."]}, "structure": {"cell": {"a": 6.539}, "sites": [["Rb", "4a", 0, 0, 0], ["Cl", "4b", 0.5, 0.5, 0.5]], "relaxed_in": "HSEsol", "starting_structure": "a measured one from the Crystallography Open Database", "before_relaxation": {"space_group": "Fm-3m", "cell": {"a": 6.579}, "sites": [["Rb", "4a", 0, 0, 0], ["Cl", "4b", 0.5, 0.5, 0.5]]}}, "values": {"volume_Å3_per_atom": 34.95, "density_g_per_cm3": 2.87, "formation_energy_eV_per_atom": -2.089, "band_gap_eV": 6.23, "least_direct_gap_eV": 6.23, "magnetic_order": "none"}, "measured": ["Measured at an unlisted temperature: a = 6.579 Å (source paper unknown; COD 9009736). That cell is probably in the old kX units, and so may be 0.2% too short. The relaxed volume is 1.8% smaller."], "notes_on_the_results": {"notes": ["Relaxed RbCl: space group Fm-3m, 2 atoms in the primitive cell, 34.95 Å³ per atom, 2.87 g/cm³", "Neighbours: Rb has 6 Cl at 3.27 Å [RbCl₆ octahedron]. Cl has 6 Rb at 3.27 Å.", "Formation energy: −2.089 eV per atom, from bcc Rb (space group Im-3m) and Cl₂ molecules.", "Magnetism: no moments.", "r²SCAN had relaxed the crystal to 36.18 Å³ per atom.", "Band gap (HSEsol): 6.23 eV, direct, at Γ. On this structure r²SCAN's gap is 5.66 eV, and direct."]}, "run_times": {"this_calculation": ["r²SCAN single point, 3 runs (2 atoms): from 1 s (4×4×4 k-mesh) to 4 s (8×8×8 k-mesh) on 4 vCPUs (Intel Xeon), summing to 7 s.", "r²SCAN relaxation, 2 runs (2 atoms): 2 s (5×5×5 k-mesh, 4 steps) and 2 s (8×8×8 k-mesh, 2 steps) on 4 vCPUs (Intel Xeon).", "HSEsol relaxation (2 atoms, 4×4×4 k-mesh, 4 steps): 8 s on 16 vCPUs (Intel Xeon).", "r²SCAN single point with band energies, 2 runs (2 atoms, 5×5×5 k-mesh): 1 s (bands at 47 k-points) and 1 s (bands at 2 k-points) on 4 vCPUs (Intel Xeon).", "HSEsol single point (2 atoms, 4×4×4 k-mesh): 2 s on 16 vCPUs (Intel Xeon).", "Together these used 3.5 vCPU-minutes."]}}